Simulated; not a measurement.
{"series": "Core levels after adsorption of the compounds M(OMe)4 on hydroxylated α-Al₂O₃(0001), with 15.3 bridging OH per nm²", "what_changes": "the central atom M", "about": "These values are gathered from the members' own records, and the series may have further members that aren't given here. A pair of members is compared in the methods that have both. The methods disagree on it if two put it in opposite orders, each by more than any stated margin, and it's otherwise too close to tell if one is within that margin. Signs are counted likewise. A percentage is null where the mean size is within the margin. Agreement between methods doesn't show that they're right.", "quantities": [{"quantity": "shift of the named atom's line from the free molecule's, in eV", "methods_and_checks": ["Plane-wave PAW DFT in VASP 6.6.1, as the difference of total energies with and without a core hole, corrected on a surface for the hole's periodic images. Each functional takes the same structure, which r²SCAN+rVV10 in our DFT code relaxed, mostly from a learned potential's proposal. Each element's binding energies are tied to one measured line, so the functionals' agreement on their size shows little, and it's their changes between members that test them. The runs have a frozen core, and on our test molecules r²SCAN's 2p shifts of Al, Si, P and S were on average 6 to 7% larger than all-electron PySCF's, by up to 0.6 eV, and some metals' were off by as large a share or more. A small shift whose initial- and final-state parts nearly cancel can be off by a larger one. A member with unlike atoms of an element gives the sort that its note names. Unless the quantity names an element, that atom can be of another element from one member to the next, as the one that binds comes first. Outside metals each face has its own zero, its vacuum level, so a change of binding energy between faces includes that of their potentials, and spectra wouldn't show it as it stands. Members can differ in their site and coverage, and their own records have the known errors."], "members": [{"member": "Ti(OMe)4", "note": "2p3/2 of Ti in Ti(OMe)4, bonded to 4 O, and to O of the surface; counted from free Ti(OMe)4's Ti bonded to 4 O; its own record has a doubt; its sort is unchecked against measurements. Its energy was slow to settle, probably as electrons drifted into a level that the hole pulls down, so every functional's value may include some or all of that transfer. Its values, but for PBEsol's, are from a second start, which stops sooner, with less transfer of electrons, and where a transfer is real the first may be the better.", "HSE06": -0.5, "PBEsol": -0.63}, {"member": "Zr(OMe)4", "note": "3d5/2 of Zr in Zr(OMe)4, bonded to 4 O, and to 3 O of the surface; counted from free Zr(OMe)4's Zr bonded to 4 O; its sort is unchecked against measurements", "r²SCAN": -1.41, "HSE06": -1.43, "PBEsol": -1.44}, {"member": "Sn(OMe)4", "note": "3d5/2 of Sn in Sn(OMe)4, bonded to 4 O, and to O of the surface; counted from free Sn(OMe)4's Sn bonded to 4 O; its sort is unchecked against measurements", "r²SCAN": -1.42, "HSE06": -1.42, "PBEsol": -1.46}, {"member": "Hf(OMe)4", "note": "4f7/2 of Hf in Hf(OMe)4, bonded to 4 O, and to 3 O of the surface; counted from free Hf(OMe)4's Hf bonded to 4 O; its sort is unchecked against measurements", "r²SCAN": -1.39, "HSE06": -1.41, "PBEsol": -1.41}]}, {"quantity": "O 1s binding energy from the clean face's vacuum level, in eV", "methods_and_checks": ["Plane-wave PAW DFT in VASP 6.6.1, as the difference of total energies with and without a core hole, corrected on a surface for the hole's periodic images. Each functional takes the same structure, which r²SCAN+rVV10 in our DFT code relaxed, mostly from a learned potential's proposal. Each element's binding energies are tied to one measured line, so the functionals' agreement on their size shows little, and it's their changes between members that test them. The runs have a frozen core, and on our test molecules r²SCAN's 2p shifts of Al, Si, P and S were on average 6 to 7% larger than all-electron PySCF's, by up to 0.6 eV, and some metals' were off by as large a share or more. A small shift whose initial- and final-state parts nearly cancel can be off by a larger one. A member with unlike atoms of an element gives the sort that its note names. Unless the quantity names an element, that atom can be of another element from one member to the next, as the one that binds comes first. Outside metals each face has its own zero, its vacuum level, so a change of binding energy between faces includes that of their potentials, and spectra wouldn't show it as it stands. Members can differ in their site and coverage, and their own records have the known errors."], "members": [{"member": "Ti(OMe)4", "note": "1s of O in Ti(OMe)4, bonded to C and Ti; its sort is unchecked against measurements", "r²SCAN": 536.07, "HSE06": 536.06, "PBEsol": 536.17}, {"member": "Zr(OMe)4", "note": "1s of O in Zr(OMe)4, bonded to C and Zr; its sort is unchecked against measurements", "r²SCAN": 534.79, "HSE06": 534.7, "PBEsol": 534.97}, {"member": "Sn(OMe)4", "note": "1s of O in Sn(OMe)4, bonded to C and Sn; its sort is unchecked against measurements", "r²SCAN": 535.7, "HSE06": 535.68, "PBEsol": 535.8}, {"member": "Hf(OMe)4", "note": "1s of O in Hf(OMe)4, bonded to C and Hf; the mean of 1 at 534.49 and 3 at 535.08 in r²SCAN; its sort is unchecked against measurements", "r²SCAN": 534.93, "HSE06": 534.87, "PBEsol": 535.09}], "agreement": {"margin": 0.1, "all methods": {"on_each_member's_sign": {"agree": 4, "disagree": 0}, "on_each_pair's_order": {"agree": 6, "disagree": 0}}, "HSE06 against r²SCAN": {"on_each_member's_sign": {"agree": 4, "disagree": 0}, "on_each_pair's_order": {"agree": 6, "disagree": 0}, "mean_difference": -0.045, "mean_absolute_difference_as_percent_of_the_mean_size": 0.0, "mean_absolute_difference_in_changes_between_members_as_percent_of_their_mean_size": 6.1}, "PBEsol against r²SCAN": {"on_each_member's_sign": {"agree": 4, "disagree": 0}, "on_each_pair's_order": {"agree": 6, "disagree": 0}, "mean_difference": 0.135, "mean_absolute_difference_as_percent_of_the_mean_size": 0.0, "mean_absolute_difference_in_changes_between_members_as_percent_of_their_mean_size": 6.5}}}, {"quantity": "C 1s binding energy from the clean face's vacuum level, in eV", "methods_and_checks": ["Plane-wave PAW DFT in VASP 6.6.1, as the difference of total energies with and without a core hole, corrected on a surface for the hole's periodic images. Each functional takes the same structure, which r²SCAN+rVV10 in our DFT code relaxed, mostly from a learned potential's proposal. Each element's binding energies are tied to one measured line, so the functionals' agreement on their size shows little, and it's their changes between members that test them. The runs have a frozen core, and on our test molecules r²SCAN's 2p shifts of Al, Si, P and S were on average 6 to 7% larger than all-electron PySCF's, by up to 0.6 eV, and some metals' were off by as large a share or more. A small shift whose initial- and final-state parts nearly cancel can be off by a larger one. A member with unlike atoms of an element gives the sort that its note names. Unless the quantity names an element, that atom can be of another element from one member to the next, as the one that binds comes first. Outside metals each face has its own zero, its vacuum level, so a change of binding energy between faces includes that of their potentials, and spectra wouldn't show it as it stands. Members can differ in their site and coverage, and their own records have the known errors."], "members": [{"member": "Ti(OMe)4", "note": "1s of C in Ti(OMe)4, bonded to 3 H and O; its sort is unchecked against measurements", "r²SCAN": 291.05, "HSE06": 291.07, "PBEsol": 290.97}, {"member": "Zr(OMe)4", "note": "1s of C in Zr(OMe)4, bonded to 3 H and O; its sort is unchecked against measurements", "r²SCAN": 290.13, "HSE06": 290.12, "PBEsol": 290.1}, {"member": "Sn(OMe)4", "note": "1s of C in Sn(OMe)4, bonded to 3 H and O; its sort is unchecked against measurements", "r²SCAN": 290.56, "HSE06": 290.57, "PBEsol": 290.5}, {"member": "Hf(OMe)4", "note": "1s of C in Hf(OMe)4, bonded to 3 H and O; its sort is unchecked against measurements", "r²SCAN": 289.92, "HSE06": 289.91, "PBEsol": 289.89}], "agreement": {"margin": 0.1, "all methods": {"on_each_member's_sign": {"agree": 4, "disagree": 0}, "on_each_pair's_order": {"agree": 6, "disagree": 0}}, "HSE06 against r²SCAN": {"on_each_member's_sign": {"agree": 4, "disagree": 0}, "on_each_pair's_order": {"agree": 6, "disagree": 0}, "mean_difference": 0.0025, "mean_absolute_difference_as_percent_of_the_mean_size": 0.0, "mean_absolute_difference_in_changes_between_members_as_percent_of_their_mean_size": 2.9}, "PBEsol against r²SCAN": {"on_each_member's_sign": {"agree": 4, "disagree": 0}, "on_each_pair's_order": {"agree": 6, "disagree": 0}, "mean_difference": -0.05, "mean_absolute_difference_as_percent_of_the_mean_size": 0.0, "mean_absolute_difference_in_changes_between_members_as_percent_of_their_mean_size": 4.7}}}, {"quantity": "shift from the substrate's own line, of a surface atom that the species has changed, in eV", "methods_and_checks": ["Plane-wave PAW DFT in VASP 6.6.1, as the difference of total energies with and without a core hole, corrected on a surface for the hole's periodic images. Each functional takes the same structure, which r²SCAN+rVV10 in our DFT code relaxed, mostly from a learned potential's proposal. Each element's binding energies are tied to one measured line, so the functionals' agreement on their size shows little, and it's their changes between members that test them. The runs have a frozen core, and on our test molecules r²SCAN's 2p shifts of Al, Si, P and S were on average 6 to 7% larger than all-electron PySCF's, by up to 0.6 eV, and some metals' were off by as large a share or more. A small shift whose initial- and final-state parts nearly cancel can be off by a larger one. A member with unlike atoms of an element gives the sort that its note names. Unless the quantity names an element, that atom can be of another element from one member to the next, as the one that binds comes first. Outside metals each face has its own zero, its vacuum level, so a change of binding energy between faces includes that of their potentials, and spectra wouldn't show it as it stands. Members can differ in their site and coverage, and their own records have the known errors."], "members": [{"member": "Ti(OMe)4", "note": "1s of surface O bonded to H and 2 Al, and to Ti of the species; its sort is unchecked against measurements", "r²SCAN": 1.64, "HSE06": 1.7, "PBEsol": 1.49}, {"member": "Zr(OMe)4", "note": "1s of surface O bonded to H and 2 Al, and to Zr of the species; its sort is unchecked against measurements", "r²SCAN": 1.53, "HSE06": 1.56, "PBEsol": 1.4}, {"member": "Sn(OMe)4", "note": "1s of surface O bonded to H and 2 Al, and to Sn of the species; its sort is unchecked against measurements", "r²SCAN": 2.37, "HSE06": 2.42, "PBEsol": 2.19}, {"member": "Hf(OMe)4", "note": "1s of surface O bonded to H and 2 Al, and to Hf of the species; its sort is unchecked against measurements", "r²SCAN": 1.54, "HSE06": 1.57, "PBEsol": 1.41}], "agreement": {"margin": 0.1, "all methods": {"on_each_member's_sign": {"agree": 4, "disagree": 0}, "on_each_pair's_order": {"agree": 3, "disagree": 0, "too_close_to_tell": 3}}, "HSE06 against r²SCAN": {"on_each_member's_sign": {"agree": 4, "disagree": 0}, "on_each_pair's_order": {"agree": 4, "disagree": 0, "too_close_to_tell": 2}, "mean_difference": 0.0425, "mean_absolute_difference_as_percent_of_the_mean_size": 2.4, "mean_absolute_difference_in_changes_between_members_as_percent_of_their_mean_size": 4.2}, "PBEsol against r²SCAN": {"on_each_member's_sign": {"agree": 4, "disagree": 0}, "on_each_pair's_order": {"agree": 3, "disagree": 0, "too_close_to_tell": 3}, "mean_difference": -0.148, "mean_absolute_difference_as_percent_of_the_mean_size": 8.3, "mean_absolute_difference_in_changes_between_members_as_percent_of_their_mean_size": 6.5}}}]}